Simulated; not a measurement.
{"formula": "Cu2MgSiTe4", "space_group": "I-42m", "property": "quasiparticle band gap", "method": {"name": "G₀W₀ from r²SCAN with the DFT code's correction for the incomplete basis, without phonons or spin–orbit coupling, but for the values that name the coupling", "program": "The DFT code, with the basis correction from", "known_error": "In our tests on 40 compounds of Cu, G₀W₀ from r²SCAN with the basis correction and the self-energy's diagonal alone missed 26 measured band gaps by 0.3 eV on average (by 14% in the median) and by 0.8 at worst, and was too wide in 6 and too narrow in 20. It lay from 0.19 eV below to 0.78 eV above the 14 measured optical gaps, which excitons can lower, and differed from them by 7% in the median. Spin–orbit coupling was included in those tests."}, "notes": ["For the gap with spin–orbit coupling, each band edge is moved as the coupling moves it in r²SCAN.", "Coordinates of k are in the reciprocal axes of the conventional cell."], "values": {"band_gap_eV": 1.71, "gap_type": "indirect, but nearly direct", "valence_top_at": "Γ", "conduction_bottom_at": "zone-boundary point k = (0.5, 0.5, 0)", "least_direct_gap_eV": 1.77, "least_direct_gap_at": "Γ", "numerical_error_eV": 0.25, "quasiparticle_weight_at_valence_top": 0.74, "quasiparticle_weight_at_conduction_bottom": 0.77, "gap_between_the_same_states_in_r²SCAN_eV": 1.06, "gap_between_the_same_states_with_bare_exchange_eV": 7.5, "band_gap_with_spin_orbit_eV": 1.56, "least_direct_gap_with_spin_orbit_eV": 1.61}, "structure": {"cell": {"a": 6.11, "c": 11.741}, "sites": [["Cu", "4d", 0, 0.5, 0.25], ["Mg", "2a", 0, 0, 0], ["Si", "2b", 0, 0, 0.5], ["Te", "8i", 0.232, 0.232, 0.3667]], "relaxed_in": "r²SCAN+rVV10", "starting_structure": "a calculated one, made by putting other elements into a structure from the Materials Project or the Crystallography Open Database and relaxing it with the learned potential PET-OMat"}, "ground_state": {"method": "r²SCAN+rVV10", "program": "dft", "energy_above_hull_meV_per_atom": 25, "band_gap_eV": 1.02, "band_gap_with_spin_orbit_eV": 0.87, "magnetic_order": "none"}, "notes_on_the_results": {"notes": ["G₀W₀ starts from r²SCAN without rVV10, whose gap on this structure is 1.04 eV.", "On 64 k-points, with the screening and the empty bands cut off at 100 eV, G₀W₀'s gap is an unconverged 1.42 eV between the final edge states. Extrapolating the mesh, from 32 and 64 points, changes that by +0.03 eV. The DFT code's own correction for the incomplete basis, taken from two further runs on that finer mesh, one without it and one with it and with the program's own choice of bands and screening cutoff, changes it by +0.27 eV. The numerical error is about ±0.25 eV, mostly from the basis. The basis's share of that error isn't measured for this crystal, but is taken as 40% of the correction, and at least 0.25 eV.", "The compact d levels of Cu converge very slowly with the basis in GW, so where they form a band edge, the gap rests on the DFT code's correction for that basis, and may be off by a few tenths of an eV.", "As is usual, this G₀W₀ takes only the self-energy's diagonal, and linearises the quasiparticle equation. The weights Z are from the runs without the basis correction.", "The DFT code gives the quasiparticle levels and their correction for the basis, and our own scripts extrapolate them in k-points and interpolate them onto a denser mesh of k-points."]}, "run_times": {"this_property": ["G₀W₀@r²SCAN quasiparticle energies with their ground state (8 atoms, 32 k-points, 556 bands, 100 eV screening cutoff): 49 s on 4 vCPUs (AMD EPYC).", "G₀W₀@r²SCAN quasiparticle energies with their ground state (8 atoms, 4×4×4 k-mesh, 556 bands, 100 eV screening cutoff): 31 s on 16 vCPUs (AMD EPYC).", "r²SCAN+rVV10 single point with band energies, 2 runs (8 atoms, 75 k-points): 9 s (bands at 10 k-points) and 10 s (bands at 1 k-point) on 4 vCPUs (AMD EPYC).", "G₀W₀@r²SCAN quasiparticle energies without the basis correction, with their ground state (8 atoms, 4×4×4 k-mesh, 556 bands, 100 eV screening cutoff): 64 s on 4 vCPUs (Intel Xeon).", "G₀W₀@r²SCAN quasiparticle energies with the basis correction, with their ground state (8 atoms, 4×4×4 k-mesh, 347 bands, 100 eV screening cutoff): 61 s on 4 vCPUs (Intel Xeon).", "r²SCAN single point, 2 runs (8 atoms): 13 s (75 k-points) and 15 s (200 k-points) on 4 vCPUs (Intel Xeon).", "r²SCAN single point with band energies, 2 runs (8 atoms, 75 k-points): 6 s (bands at 14 k-points) and 10 s (bands at 49 k-points) on 4 vCPUs.", "r²SCAN+SOC single point with band energies (8 atoms, 75 k-points, with a search for the band edges over many further k-points): 16 s on 16 vCPUs (AMD EPYC).", "r²SCAN single point with band energies (8 atoms, 75 k-points, bands at 1 k-point): 7 s on 4 vCPUs (AMD EPYC).", "Together these used 29 vCPU-minutes."]}}